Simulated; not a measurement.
{"material": "6 layers of WS₂, stacked as AbA BcB AbA BcB CaC AbA", "series": ["6 layers of WS₂: the stacking changes"], "method": "Plane-wave PAW DFT in VASP, with static nuclei and a dipole correction, for a free-standing stack. It's relaxed in r²SCAN+rVV10 at 380 eV and 12×12 k-points, and again in each of rev-vdW-DF2, optB86b-vdW and LDA, on that method's own lattice. The lattice is the lone layer's. HSE06-D3(BJ) gives single points on the r²SCAN+rVV10 structures, at 350 eV and 6×6 k-points. Levels are generalised Kohn–Sham ones, on the mesh and the lines of symmetry, or for HSE06 on its mesh and at the main method's edges and valleys. Spin–orbit coupling is left out unless it's named, and starts with spin were tried in r²SCAN+rVV10. Each layer's type of structure is assumed, and it may never have been made in that form. The stacking is chosen, and keeps its threefold symmetry. It needn't be the lowest. The FFT grids are set by hand, so that compared runs share them, and VASP warns wherever one is under its accurate size.", "definitions": "A stacking's letters are its planes' sites from the bottom, with capitals for the anions and a space between layers. Two layers are parallel if the sites run the same way from the first plane of each to its second. The binding energy is against the layers alone on the same lattice, per area of one interface, and a spacing is between the facing planes of atoms. The potential's step is the electrostatic potential in the vacuum above less that below, and so is positive where the dipole points up. An electron's vacuum level is that much higher below than above. The polarisation is the dipole per area, which is ε₀ times the step. The moved electrons are those that cross the middle of a gap as the layers are put together.", "known_errors": ["Against measurements, r²SCAN+rVV10's mean absolute error, as a share of their mean, is 16% for the steps of BN's and four dichalcogenides' parallel stacks of 2 to 6 layers (chiefly Wang et al., arXiv:2108.07659, and Cao et al., arXiv:2407.20303; 14 values, mostly too low; 18% in changes between like cases, with 13 of 16 the right way; mark met); 0.3% for hexagonal layers' lattice constants, against their bulk crystals' (11 values, mostly too high; 2.2% in changes between like cases, with 53 of 53 the right way; mark met); 1.6% for the distances between layers' middles, against their bulk crystals' (13 values, mostly too high; 3.4% in changes between like cases, with 67 of 67 the right way; mark met). The marks are our own, and were set beforehand.", "r²SCAN+rVV10's steps are 10% off measured ones in bilayers and 20% in thicker stacks, for BN and dichalcogenides. It puts MoS₂'s above those of WS₂, MoSe₂ and WSe₂, where the one study of all four puts it lowest.", "The LDA has no long-range dispersion. Its binding energies in an early sample of bilayers differ from r²SCAN+rVV10's by 34% (144 cases, mostly below, and 50% at worst).", "Band edges and gaps weren't checked against measurements. These methods' gaps, HSE06's included, are usually under a free layer's quasiparticle gap."], "layers": [{"layer": "WS₂", "structure": "trigonal prismatic (H)", "r²SCAN+rVV10": {"own_lattice_constant_A": 3.173, "strain_percent": 0.0, "size_of_its_own_step_V": 0.0}}], "each_layer_against_the_one_below": ["parallel", "parallel", "parallel", "parallel", "parallel"], "lattice_constant_A": {"r²SCAN+rVV10": 3.173, "rev-vdW-DF2": 3.17, "optB86b-vdW": 3.168, "LDA": 3.131}, "binding_energy_meV_per_A2": {"r²SCAN+rVV10": 22.39, "LDA": 12.09}, "spacings_from_the_bottom_A": {"r²SCAN+rVV10": [3.131, 3.12, 3.118, 3.119, 3.131], "rev-vdW-DF2": [3.051, 3.051, 3.051, 3.051, 3.051], "optB86b-vdW": [3.067, 3.066, 3.066, 3.065, 3.067], "LDA": [2.934, 2.943, 2.944, 2.941, 2.934]}, "potential's_step_mV": {"r²SCAN+rVV10": -162.9, "rev-vdW-DF2": -183.1, "optB86b-vdW": -172.6, "LDA": -238.8, "HSE06-D3(BJ)": -146.1}, "methods_agree_on_its_sign": "yes", "polarisation_pC_per_m": {"r²SCAN+rVV10": -1.442, "rev-vdW-DF2": -1.621, "optB86b-vdW": -1.528, "LDA": -2.114, "HSE06-D3(BJ)": -1.294}, "rise_of_the_mean_potential_at_the_atoms_from_each_layer_to_the_next_mV": {"r²SCAN+rVV10": [-45.8, 54.7, -55.0, -55.4, -60.6], "rev-vdW-DF2": [-51.4, 60.0, -60.7, -61.2, -68.8], "rev-vdW-DF2 with spin–orbit coupling": [-50.7, 59.3, -60.2, -60.8, -68.5], "optB86b-vdW": [-48.8, 56.4, -57.2, -57.7, -64.4], "LDA": [-65.9, 76.7, -77.9, -78.6, -91.4], "HSE06": [-41.1, 49.0, -49.4, -49.8, -54.4]}, "electrons_moved_up_across_each_gap_1e12_per_cm2": {"r²SCAN+rVV10": [1.65, -1.74, 1.73, 1.69, 1.7]}, "gap_eV": {"r²SCAN+rVV10": 1.209, "rev-vdW-DF2": 1.031, "rev-vdW-DF2 with spin–orbit coupling": 0.901, "optB86b-vdW": 1.063, "LDA": 0.891, "HSE06": 1.646}, "valence_and_conduction_edges_against_the_vacuum_above_eV": {"r²SCAN+rVV10": [-5.403, -4.194], "rev-vdW-DF2": [-5.45, -4.42], "rev-vdW-DF2 with spin–orbit coupling": [-5.444, -4.543], "optB86b-vdW": [-5.414, -4.351], "LDA": [-5.393, -4.502], "HSE06": [-5.596, -3.95]}, "their_places": {"r²SCAN+rVV10": ["Γ, with 1%, 6%, 14%, 30%, 36% and 12% on the layers from the bottom", "0.53 of the way from Γ to K, with 10%, 22%, 38%, 22%, 7% and 1% on the layers from the bottom"], "rev-vdW-DF2 with spin–orbit coupling": ["Γ, with 1%, 4%, 11%, 29%, 40% and 15% on the layers from the bottom", "0.53 of the way from Γ to K, with 11%, 21%, 39%, 21%, 6% and 1% on the layers from the bottom"], "HSE06": ["Γ, with 1%, 7%, 17%, 31%, 33% and 11% on the layers from the bottom", "K, with 0%, 0%, 100%, 0%, 0% and 0% on the layers from the bottom"]}, "r²SCAN+rVV10_structure": {"cell_A": [[2.7482, -1.5867, 0.0], [2.7482, 1.5867, 0.0], [0.0, 0.0, 49.0]], "fractional_positions": {"S": "0.0000 0.0000 0.1490; 0.0000 0.0000 0.2129; 0.3333 0.3333 0.2768; 0.3333 0.3333 0.3406; 0.0000 0.0000 0.4043; 0.0000 0.0000 0.4682; 0.3333 0.3333 0.5318; 0.3333 0.3333 0.5957; 0.6667 0.6667 0.6593; 0.6667 0.6667 0.7232; 0.0000 0.0000 0.7871; 0.0000 0.0000 0.8510", "W": "0.3333 0.3333 0.1809; 0.6667 0.6667 0.3087; 0.3333 0.3333 0.4363; 0.6667 0.6667 0.5637; 0.0000 0.0000 0.6913; 0.3333 0.3333 0.8190"}}, "run_times": ["r²SCAN+rVV10 relaxation in VASP, 3 runs (3 atoms): 62 to 104 s each on 8 vCPUs (AMD EPYC).", "r²SCAN+rVV10 relaxation in VASP (18 atoms): 1,425 s on 16 vCPUs (AMD EPYC).", "r²SCAN+rVV10 single point and bands in VASP (18 atoms): 863 s on 32 vCPUs (Intel Xeon).", "rev-vdW-DF2 relaxation in VASP, 2 runs (3 atoms): 58 to 80 s each on 8 vCPUs (AMD EPYC).", "rev-vdW-DF2 relaxation in VASP (18 atoms): 420 s on 16 vCPUs (AMD EPYC).", "rev-vdW-DF2 single point and bands in VASP (18 atoms): 205 s on 32 vCPUs (AMD EPYC).", "rev-vdW-DF2 single point and bands with spin–orbit coupling in VASP (18 atoms): 1,489 s on 32 vCPUs (AMD EPYC).", "optB86b-vdW relaxation in VASP, 2 runs (3 atoms): 81 to 82 s each on 8 vCPUs (AMD EPYC).", "optB86b-vdW relaxation in VASP (18 atoms): 864 s on 16 vCPUs (AMD EPYC).", "optB86b-vdW single point and bands in VASP (18 atoms): 260 s on 32 vCPUs (AMD EPYC).", "LDA relaxation in VASP, 2 runs (3 atoms): 35 to 49 s each on 8 vCPUs (AMD EPYC).", "LDA relaxation in VASP (18 atoms): 871 s on 16 vCPUs (AMD EPYC).", "LDA single point and bands in VASP (18 atoms): 192 s on 32 vCPUs (Intel Xeon).", "r²SCAN+rVV10 single points with spin in VASP (18 atoms): 2,739 s on 16 vCPUs (AMD EPYC).", "r²SCAN+rVV10 single points of the layers, together and alone, in VASP (18 atoms): 603 s on 16 vCPUs (AMD EPYC).", "HSE06-D3(BJ) single point in VASP (18 atoms): 2,061 s on 32 vCPUs (Intel Xeon)."]}